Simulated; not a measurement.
{"formula": "Al8SbAs7", "space_group": "F-43m", "property": "a dopant's or impurity's charge states, levels and formation energy", "of": {"defect": "Ti on Al's site", "site": ["Al", "16e", 0.6246, 0.6246, 0.6246]}, "series": ["Guests on Al's site in Al8SbAs7 (F-43m)", "Ti on Al's site in different crystals"], "results": {"r²SCAN": {"method": {"name": "r²SCAN supercell at one k-point, searched from several starting structures in PBEsol, corrected for its size, and set against HSE06's band edges, with the energies of the states that are stable or nearly so from a larger supercell of 128 atoms at four k-points", "program": "VASP 6.6.1 for the supercells and the alignment of the band edges, and our DFT code for the host's permittivities, gap in HSE06 and competing phases, with our own scripts for the search, the relaxations and the size correction", "known_error": "As it's run here, against 45 measured levels of 3d metals on a site (19 in Si or Ge), this method was 0.21 eV off on average, or 17% of the gap (101% at worst), and mostly too high, where guessing mid-gap is 24% off. Any that it didn't find in the gap (8) count as at its edge. That missed our pass mark, since it often mistook the change from one guest to another. As it's run here, 30 levels of 3d metals were 0.19 eV from measured ones on average, or 22% of their mean depth, and mostly too high. Any that it didn't find in the gap (1) count as at its edge. The tests of the method as it's run here weren't blind: the calculation, and our rules for which values count, were refined after results on those cases had been seen, though nothing was fitted to them. With earlier builds and no larger supercell, a blind test passed our mark on 28 levels of Ti to Cu, nearly all in tetrahedral semiconductors, whose depths were 0.18 eV from measured ones on average (21% of the mean depth), though both in gaps of over 3.5 eV were 0.8 eV too high. Formation energies were checked only for 8 interstitial 3d metals in Si, and were 0.43 eV (16%) from measured ones on average, and mostly too low.", "formation_energies": "They are VASP's, all lowered by 0.05 eV, which is our DFT code's difference from it on single points at a charge of 0, each with its own elements. That is because VASP's PAW files here are lighter."}, "values": {"host_band_gap_in_HSE06_eV": 1.65, "stable_charges": [1, 0, -1], "transition_levels": [{"charges": "+1/0", "above_valence_band_eV": 0.69, "below_conduction_band_eV": 0.96}, {"charges": "0/-1", "above_valence_band_eV": 1.47, "below_conduction_band_eV": 0.19}], "formation_energy_with_fermi_level_at_valence_band_top_eV": {"+1": 0.9, "0": 1.59, "-1": 3.06}, "formation_energy_with_fermi_level_in_mid_gap_eV": 1.59, "growth_for_these_energies": {"favours_the_defect": "most", "chemical_potentials_from_elements_at_0_K_eV": {"Ti": -1.11, "Al": -0.23}, "in_equilibrium_with": ["the phases into which the crystal would decompose, in its place", "solid AlAs from the Materials Project", "solid TiAs from the Materials Project"]}, "unpaired_electrons": {"+1": 0, "0": 1, "-1": 2}, "capture_of_a_carrier": {"check_of_the_relaxation_energy": {"method": "r²SCAN in VASP, on its own structures, corrected for each cell's size", "in_the_first_supercell_at_one_k_point_eV": 0.14, "in_128_atoms_with_four_k_points_eV": 0.15}, "charge_before": 1, "captures": "electron", "zero_phonon_line_eV": 0.96, "relaxation_energy_eV": 0.14, "mean_phonon_energy_meV": 38, "huang_rhys_factor": 3.7, "classical_barrier_to_nonradiative_capture_eV": 1.2, "emission_peak_if_radiative_eV": 0.82, "emission_width_at_300_K_eV": 0.22}}, "bader_charges": {"method": "Bader's partition of r²SCAN's density in our DFT code, on VASP's structures and spins, in units of e. They are usually much smaller than formal charges.", "by_the_cell's_charge": {"+1": {"guest": 1.58, "atom_that_it_replaces": 2.09, "nearest_neighbours": [{"element": "As", "count": 4, "mean_charge": -1.82, "in_the_perfect_crystal": -2.09}]}, "0": {"guest": 1.48, "atom_that_it_replaces": 2.09, "nearest_neighbours": [{"element": "As", "count": 4, "mean_charge": -1.94, "in_the_perfect_crystal": -2.09}]}, "−1": {"guest": 1.29, "atom_that_it_replaces": 2.09, "nearest_neighbours": [{"element": "As", "count": 4, "mean_charge": -2.02, "in_the_perfect_crystal": -2.09}]}}}, "second_code": {"method": "Our DFT code repeated the stable states in r²SCAN as single points on VASP's structures and spins, with its own PAW files and its own energies of the elements. It then searched each for a lower electronic state, with the spin free and the atoms held. The structures, the band edges, any change in a larger supercell and any hydrogen-like estimate are taken from the first calculation, so those aren't checked.", "levels_above_valence_band": {"(+1/0)": {"VASP_eV": 0.69, "dft_eV": 0.66, "difference_as_percent_of_the_gap": -1.9}, "(0/−1)": {"VASP_eV": 1.47, "dft_eV": 1.48, "difference_as_percent_of_the_gap": 0.7}}, "formation_energy_from_the_elements_in_mid_gap": {"VASP_eV": 0.76, "dft_eV": 0.71, "difference_as_percent": -6.6}, "search_by_charge": {"+1": "It found no state more than 0.05 eV lower.", "0": "It found no state more than 0.05 eV lower.", "−1": "It found no state more than 0.05 eV lower."}}, "g0w0": {"method": "Our DFT code ran G₀W₀ from r²SCAN, without spin–orbit coupling, on the host's own cell, with a k-mesh of 2×2×2, and on the defect's closed shells, with the supercell's 64 sites and one k-point. A closed shell's quasiparticle gives the level with the atoms held, and our own code corrects that for the cell's size, taking its charge as a point. VASP's energy of the relaxation that follows is added where an electron leaves, and subtracted where one arrives. A level that takes several electrons at once is the mean of its steps. These levels weren't converged in the cell's size or checked against measurements, and a d or f level can depend strongly on the functional from which G₀W₀ starts.", "host's_gap_eV": 1.96, "levels": {"(+1/0)": {"r²SCAN's_level_as_percent_of_HSE06's_gap": 42, "G₀W₀'s_level_above_its_valence_band_eV": 0.92, "as_percent_of_its_gap": 47, "steps": [{"from_charge": 1, "to_charge": 0, "G₀W₀'s_level_with_the_atoms_held_eV": 1.08, "r²SCAN's_relaxation_energy_eV": 0.14, "change_in_a_larger_supercell_eV": -0.02}]}}}}, "HSE06": {"method": {"name": "HSE06 supercell at one k-point, with the atoms relaxed from where r²SCAN left them after a search in PBEsol, and corrected for its size, with r²SCAN's changes of energy in a larger supercell of 128 atoms at four k-points", "program": "Our DFT code, after the semilocal runs in VASP 6.6.1, with our own scripts for the search, the relaxations and the size correction", "known_error": "As it's run here, against 45 measured levels of 3d metals on a site (19 in Si or Ge), this method was 0.18 eV off on average, or 16% of the gap (101% at worst), where guessing mid-gap is 24% off. Any that it didn't find in the gap (7) count as at its edge. That missed our pass mark, since it often mistook the change from one guest to another. As it's run here, 30 levels of 3d metals were 0.18 eV from measured ones on average, or 21% of their mean depth. Any that it didn't find in the gap (5) count as at its edge. The tests of the method as it's run here weren't blind: the calculation, and our rules for which values count, were refined after results on those cases had been seen, though nothing was fitted to them."}, "values": {"host_band_gap_eV": 1.66, "stable_charges": [1, 0, -1], "transition_levels": [{"charges": "+1/0", "above_valence_band_eV": 0.3, "below_conduction_band_eV": 1.37}, {"charges": "0/-1", "above_valence_band_eV": 1.37, "below_conduction_band_eV": 0.29}], "capture_of_a_carrier": {"check_of_the_relaxation_energy": {"method": "r²SCAN in VASP, on its own structures, corrected for each cell's size", "in_the_first_supercell_at_one_k_point_eV": 0.14, "in_128_atoms_with_four_k_points_eV": 0.15}, "charge_before": 1, "captures": "electron", "zero_phonon_line_eV": 1.37, "relaxation_energy_eV": 0.17, "mean_phonon_energy_meV": 36, "huang_rhys_factor": 4.8, "classical_barrier_to_nonradiative_capture_eV": 2.09, "emission_peak_if_radiative_eV": 1.2, "emission_width_at_300_K_eV": 0.24}}}, "DD-RSH-CAM": {"method": {"name": "DD-RSH-CAM supercell at one k-point, with the atoms relaxed from where r²SCAN left them after a search in PBEsol, and corrected for its size, with r²SCAN's changes of energy in a larger supercell of 128 atoms at four k-points", "program": "Our DFT code, after the semilocal runs in VASP 6.6.1, with our own scripts for the search, the relaxations and the size correction", "known_error": "As it's run here, against 42 measured levels of 3d metals on a site (19 in Si or Ge), this method was 0.23 eV off on average, or 19% of the gap (89% at worst), where guessing mid-gap is 24% off. Any that it didn't find in the gap (7) count as at its edge. That missed our pass mark, since it often mistook the change from one guest to another. It gave no value for 3 more. As it's run here, 27 levels of 3d metals were 0.44 eV from measured ones on average, or 51% of their mean depth. We count that as a miss. Any that it didn't find in the gap (7) count as at its edge. It gave no value for 3 more, which may be the harder ones. The tests of the method as it's run here weren't blind: the calculation, and our rules for which values count, were refined after results on those cases had been seen, though nothing was fitted to them."}, "values": {"host_band_gap_eV": 1.78, "stable_charges": [1, 0, -1], "transition_levels": [{"charges": "+1/0", "above_valence_band_eV": 0.1, "below_conduction_band_eV": 1.69}, {"charges": "0/-1", "above_valence_band_eV": 1.31, "below_conduction_band_eV": 0.48}], "capture_of_a_carrier": {"check_of_the_relaxation_energy": {"method": "r²SCAN in VASP, on its own structures, corrected for each cell's size", "in_the_first_supercell_at_one_k_point_eV": 0.1, "in_128_atoms_with_four_k_points_eV": 0.11}, "charge_before": -1, "captures": "hole", "zero_phonon_line_eV": 1.31, "relaxation_energy_eV": 0.15, "mean_phonon_energy_meV": 37, "huang_rhys_factor": 4.1, "classical_barrier_to_nonradiative_capture_eV": 2.2, "emission_peak_if_radiative_eV": 1.15, "emission_width_at_300_K_eV": 0.22}}}}, "agreement": "The functionals r²SCAN, HSE06 and DD-RSH-CAM agree that this defect can turn positive (a donor level) or negative (an acceptor level), and that it is stable at a charge of +1, 0 and −1. A level counts here however deep it is, and needn't dope the crystal. Of the levels that can be compared, (+1/0) differs most: r²SCAN, HSE06 and DD-RSH-CAM put it 42%, 18% and 6% of the way up their gaps, and differ by 36% of the gap. These results aren't independent: the hybrids start from r²SCAN's structures and spins, or from each other's, and try no other charge, and r²SCAN takes HSE06's band edges.", "formation_energy_from_the_elements_in_mid_gap": {"about": "The guest comes from its element at 0 K, and any atom that it replaces returns to its own, so no compound limits their chemical potentials. The Fermi level is in the middle of HSE06's gap, and each method has its own lowest charge there. The elements have r²SCAN's structures and magnetic orders in each method, but for weak moments and moves worth under 0.05 eV, and any change that r²SCAN found in a larger supercell is added in each. Unless it's noted otherwise, the r²SCAN and rev-vdW-DF2 values are VASP's, shifted by our DFT code's difference from it on single points in r²SCAN. The HSE06 value comes from the same code and supercells as its levels, with no dispersion forces. The rev-vdW-DF2 value comes from single points in VASP on r²SCAN's structures and spins, at each charge within 0.5 eV of the lowest in r²SCAN. HSE06's and rev-vdW-DF2's formation energies haven't been checked against measurements. The charge in mid-gap is 0 in r²SCAN, 0 in HSE06, +1 in rev-vdW-DF2. HSE06's value rests on elemental Ti, and a hybrid is poorly suited to a metal with partly filled d bands.", "r²SCAN": {"program": "VASP, shifted towards our DFT code", "charge": 0, "energy_eV": 0.71}, "HSE06": {"program": "our DFT code", "charge": 0, "energy_eV": 0.51, "by_charge_with_fermi_level_at_valence_band_top_eV": {"+1": 0.22, "0": 0.51, "−1": 1.89}}, "rev-vdW-DF2": {"program": "VASP, shifted towards our DFT code", "charge": 1, "energy_eV": 1.0}, "agreement": {"on_the_sign": "they agree", "spread_eV": 0.49, "spread_as_percent_of_the_mean_size": 66}}, "explaining_quantities": {"about": "These are for the first supercell, and the charges that came out stable, except those whose energy is only an estimate. Each functional relaxes from the last one's structure, and stops once it's predicted to gain under 8 meV more (16 in r²SCAN, after its first step), so distances may be a few hundredths of an Å off its own minimum, or still the last one's. One k-point can split bonds that should be equal, by as much as 6% for a soft centre in a narrow gap, and so a splitting of that size doesn't show a real distortion. A guest's move off its site may be false too. Orbitals are Kohn–Sham ones at the supercell's one k-point, which misses the band edges, and count from that functional's own valence-band top with no correction for the cell's charge, so they aren't transition levels. The nearest atoms needn't all be bonded.", "host_band_edges_on_r²SCAN's_structure_with_the_mean_potentials_aligned": {"r²SCAN": {"valence_band_top_eV": 0.0, "conduction_band_bottom_eV": 1.37}, "HSE06": {"valence_band_top_eV": -0.25, "conduction_band_bottom_eV": 1.4}}, "host_static_permittivity_in_r²SCAN_principal_values": [10.5, 10.5, 10.5], "r²SCAN": {"moments_and_shares": "within VASP's atomic spheres", "nearest_atoms_of_the_replaced_atom_Å": {"As": [2.48, 2.48, 2.48, 2.49]}, "by_charge": {"+1": {"nearest_atoms_Å": {"As": [2.5, 2.5, 2.51, 2.51]}, "guest_off_its_site_Å": 0.04, "largest_move_of_a_host_atom_Å": 0.05, "the_cell's_moment_μB": 0, "highest_filled_orbital": {"eV": -0.21, "percent_on_the_guest": 2}, "lowest_empty_orbital": {"eV": 0.82, "percent_on_the_guest": 88}}, "0": {"nearest_atoms_Å": {"As": [2.54, 2.55, 2.55, 2.56]}, "guest_off_its_site_Å": 0.03, "largest_move_of_a_host_atom_Å": 0.09, "the_cell's_moment_μB": 1, "moment_on_the_guest_μB": 0.91, "highest_filled_orbital": {"eV": 0.51, "percent_on_the_guest": 88}, "lowest_empty_orbital": {"eV": 1.05, "percent_on_the_guest": 89}}, "-1": {"nearest_atoms_Å": {"As": [2.57, 2.58, 2.58, 2.59]}, "guest_off_its_site_Å": 0.01, "largest_move_of_a_host_atom_Å": 0.11, "the_cell's_moment_μB": 2, "moment_on_the_guest_μB": 1.5, "highest_filled_orbital": {"eV": 1.19, "percent_on_the_guest": 89}, "lowest_empty_orbital": {"eV": 1.85, "percent_on_the_guest": 23}}}}, "HSE06": {"moments_and_shares": "Hirshfeld's and Voronoi's, in our DFT code", "nearest_atoms_of_the_replaced_atom_Å": {"As": [2.48, 2.49, 2.49, 2.49]}, "by_charge": {"+1": {"nearest_atoms_Å": {"As": [2.49, 2.49, 2.49, 2.49]}, "guest_off_its_site_Å": 0.04, "largest_move_of_a_host_atom_Å": 0.04, "the_cell's_moment_μB": 0, "highest_filled_orbital": {"eV": -0.23, "percent_on_the_guest": 1}, "lowest_empty_orbital": {"eV": 1.41, "percent_on_the_guest": 67}}, "0": {"nearest_atoms_Å": {"As": [2.54, 2.54, 2.55, 2.56]}, "guest_off_its_site_Å": 0.03, "largest_move_of_a_host_atom_Å": 0.08, "the_cell's_moment_μB": 1, "moment_on_the_guest_μB": 0.95, "highest_filled_orbital": {"eV": -0.19, "percent_on_the_guest": 4}, "lowest_empty_orbital": {"eV": 1.82, "percent_on_the_guest": 62}}, "-1": {"nearest_atoms_Å": {"As": [2.58, 2.59, 2.59, 2.6]}, "guest_off_its_site_Å": 0.01, "largest_move_of_a_host_atom_Å": 0.11, "the_cell's_moment_μB": 2, "moment_on_the_guest_μB": 1.67, "highest_filled_orbital": {"eV": 0.68, "percent_on_the_guest": 74}, "lowest_empty_orbital": {"eV": 2.15, "percent_on_the_guest": 4}}}}, "DD-RSH-CAM": {"moments_and_shares": "Hirshfeld's and Voronoi's, in our DFT code", "nearest_atoms_of_the_replaced_atom_Å": {"As": [2.48, 2.49, 2.49, 2.49]}, "by_charge": {"+1": {"nearest_atoms_Å": {"As": [2.49, 2.49, 2.49, 2.49]}, "guest_off_its_site_Å": 0.04, "largest_move_of_a_host_atom_Å": 0.04, "the_cell's_moment_μB": 0, "highest_filled_orbital": {"eV": -0.24, "percent_on_the_guest": 1}, "lowest_empty_orbital": {"eV": 1.73, "percent_on_the_guest": 56}}, "0": {"nearest_atoms_Å": {"As": [2.55, 2.55, 2.55, 2.57]}, "guest_off_its_site_Å": 0.03, "largest_move_of_a_host_atom_Å": 0.09, "the_cell's_moment_μB": 1, "moment_on_the_guest_μB": 0.98, "highest_filled_orbital": {"eV": -0.2, "percent_on_the_guest": 1}, "lowest_empty_orbital": {"eV": 2.04, "percent_on_the_guest": 34}}, "-1": {"nearest_atoms_Å": {"As": [2.6, 2.61, 2.61, 2.62]}, "guest_off_its_site_Å": 0.01, "largest_move_of_a_host_atom_Å": 0.13, "the_cell's_moment_μB": 2, "moment_on_the_guest_μB": 1.73, "highest_filled_orbital": {"eV": 0.11, "percent_on_the_guest": 67}, "lowest_empty_orbital": {"eV": 2.27, "percent_on_the_guest": 3}}}}}, "structure": {"host": {"relaxed_in": "r²SCAN", "relaxed_by": "our DFT code", "cell": {"a": 11.485}, "sites": [["Al", "16e", 0.13, 0.13, 0.13], ["Al", "16e", 0.6246, 0.6246, 0.6246], ["Sb", "4a", 0, 0, 0], ["As", "4b", 0.5, 0.5, 0.5], ["As", "24g", 0.5005, 0.25, 0.25]], "starting_structure": "an ordered model of a disordered alloy, made by putting other elements into a structure from the Materials Project or the Crystallography Open Database and relaxing it with the learned potential PET-OMat"}, "defect_in_r²SCAN": {"supercell_vectors_Å": [[0.0, 11.485, 0.0], [-11.485, 0.0, 0.0], [0.0, 0.0, 11.485]], "the_16_nearest_atoms_from_the_guest_by_charge_Å": {"+1": [["As", 1.45, 1.45, -1.43], ["As", -1.43, -1.43, -1.48], ["As", -1.42, 1.49, 1.43], ["As", 1.49, -1.42, 1.43], ["Al", -2.87, -2.87, -0.01], ["Al", 0.07, -2.93, 2.82], ["Al", -2.93, 0.07, 2.82], ["Al", -2.86, 0.05, -2.91], ["Al", 0.05, -2.86, -2.91], ["Al", -2.93, 2.86, 0.02], ["Al", 2.86, -2.93, 0.01], ["Al", 2.93, 0.05, 2.88], ["Al", 0.05, 2.93, 2.88], ["Al", 2.85, 0.06, -2.96], ["Al", 0.06, 2.85, -2.96], ["Al", 2.92, 2.92, 0.01]], "0": [["As", 1.51, -1.44, 1.45], ["As", -1.45, -1.44, -1.51], ["As", -1.47, 1.46, 1.47], ["As", 1.49, 1.44, -1.5], ["Al", -2.85, -2.87, -0.04], ["Al", 0.08, -2.93, 2.8], ["Al", -2.92, 2.83, 0.03], ["Al", 0.02, 2.89, 2.86], ["Al", 0.02, -2.87, -2.9], ["Al", -2.95, 0.06, 2.83], ["Al", 2.84, -2.94, 0.03], ["Al", 2.9, 2.88, -0.03], ["Al", 0.08, 2.83, -2.96], ["Al", -2.87, 0.01, -2.92], ["Al", 2.92, 0.0, 2.88], ["Al", 2.86, 0.06, -2.98]], "-1": [["As", -1.48, -1.48, -1.49], ["As", -1.48, 1.49, 1.49], ["As", 1.49, -1.48, 1.49], ["As", 1.5, 1.5, -1.5], ["Al", -2.87, -2.87, -0.03], ["Al", -0.03, -2.88, -2.87], ["Al", -2.88, -0.03, -2.87], ["Al", 0.08, -2.94, 2.83], ["Al", -2.94, 0.07, 2.83], ["Al", 2.83, -2.94, 0.08], ["Al", -2.94, 2.82, 0.08], ["Al", -0.03, 2.88, 2.89], ["Al", 2.89, -0.03, 2.89], ["Al", 0.08, 2.83, -2.94], ["Al", 2.83, 0.08, -2.94], ["Al", 2.89, 2.89, -0.03]]}}}, "notes": {"on all the methods": ["Charges from +1 to −3 were calculated, in a supercell of 64 atoms whose images lie 11.5 Å apart. There, at one mean-value k-point, away from Γ, VASP relaxed 54 defect structures with PBEsol, and then, with r²SCAN, the best at each charge that the defect held. A relaxation stops, often at its first step in the second functional, once it is predicted to gain under 4 meV more in the first or 8 meV in the second (16 after its first step), and that gain is counted. One that runs out of steps may have up to 50 meV left. The size correction (after Kumagai and Oba) uses a static permittivity of 10.5. Of the structures in PBEsol, 12 began from random distortions on the reported site, at charges of +1, 0 and −1. Where PBEsol left other forms near the best there, the lowest few were relaxed in r²SCAN too. That stage found no clearly lower state that is counted. Each of two sites of Al had its own search through the charges. The numbers here are for the site Al2, on which the defect costs least in r²SCAN, to within 0.05 eV, at a charge of 0.", "The levels on the other site are only for information, and are from r²SCAN's energies in the first supercell, counted from HSE06's valence-band top. On Al1 it costs 0.04 eV less in mid-gap, and has (+1/0) at 0.94 eV.", "Only the nearest neighbours are listed, so longer bonds may be left out.", "An element's sites are numbered in the order in which the structure lists them.", "Every value leaves out spin–orbit coupling, which in r²SCAN narrows the host's gap by 0.13 eV (9%).", "The host was relaxed with its symmetry kept. On a coarser k-mesh that both codes took, VASP's gap with the supercell's PAW files differs from our DFT code's in HSE06 by +0.020 eV (+1.2%), and in DD-RSH-CAM by +0.085 eV (+4.8%). The conduction-band bottom is set by our DFT code's gap, so depths below it from VASP's cells would change by as much against VASP's own.", "DD-RSH-CAM's share of exact exchange comes from the electronic permittivity in r²SCAN, and wasn't made self-consistent. Fitted to the screening in the random-phase approximation on r²SCAN's bands, its inverse range is 1.18 Å⁻¹.", "The search can still miss a lower structure. In 91 settled defects of a random sample, twelve further random starting structures at each charge that they held lowered the least energy at some Fermi level by over 0.1 eV in 11, in r²SCAN's first supercell. The median of those falls was 0.4 eV (17% of the gap), and the largest 1.9 eV. Counting unstable charges too, 27 of 424 states fell by over 0.1 eV. This record's values include no such further random structures.", "To scale any error here, 0.1 eV is 6% of this crystal's gap in HSE06. The tests and other runs of ours that the methods' notes cite mostly used earlier builds of the programs."], "on r²SCAN": ["Aligned by the mean electrostatic potential, HSE06's valence-band top lies 0.25 eV below r²SCAN's, and its conduction-band bottom 0.03 eV above r²SCAN's, whose gap is 1.37 eV with the supercell's settings. Unless it is said below, a deep level stays put while those edges move, so its depth changes by that edge's shift.", "With r²SCAN, VASP also relaxed the states that are stable or nearly so in a larger supercell, of 128 atoms whose images lie 16.2 Å apart, and corrected them likewise. That changed their energies by +0.02 eV at +1, 0.00 eV at 0 and +0.04 eV at −1. In that cell they and the perfect crystal were last relaxed with four k-points in place of one, which by itself changed their energies by up to 0.02 eV. The results include those changes, while the structures and the relaxation that follows a capture are the first cell's. Any other charge takes the change of the nearest one that was repeated. Counting from the valence-band top, the first cell alone gave (+1/0) at 0.71 eV; (0/−1) at 1.42 eV.", "At a charge of +1, it has 4 As at 2.50 Å, where Al had 4 As at 2.48 Å. At a charge of 0, with one unpaired electron and 89% of the atoms' spin on one Ti, it has 4 As at 2.55 Å, where Al had 4 As at 2.48 Å. At a charge of −1, with two unpaired electrons and 90% of the atoms' spin on one Ti, it has 4 As at 2.58 Å, where Al had 4 As at 2.48 Å.", "These energies put the crystal 20 meV per atom above its competing phases of other formulas, which is within the functional's error, so it is taken as level with them, which narrows the chemical potentials' range or fixes them.", "At a charge of +1 the defect can capture an electron from the conduction-band bottom, which frees 0.96 eV. The atoms then move, by 1.2 amu^½ Å in mass-weighted distance, and give 0.14 eV to phonons, so the emission peaks at 0.82 eV. Of that relaxation, 0.03 eV is the correction for the cell's size, mostly for the ions' polarisation beyond it. The motion and its forces are only those within the cell. By the forces that set off that motion, the phonons' mean energy is 38 meV, and so the Huang–Rhys factor is 3.7. That makes the band 0.17 eV wide at half its height in the cold, and 0.22 eV at 300 K. The two states' parabolas cross 1.2 eV up, which is the classical barrier to capture without light. Any error in HSE06's gap passes into these energies. Stiff modes rule the phonons' mean energy, so the Huang–Rhys factor is a lower bound. This isn't the light of a transition within Ti's own d or f shells, which wasn't calculated. In our tests of an earlier version of this method in GaN, emission peaks were 0.15 to 0.9 eV too low, or 4 to 26% of its gap.", "Where Ti has a partly filled d or f shell, its levels are less sure, since r²SCAN misplaces such a shell.", "No formation energy is given at a charge of −3, where the spin that lay lowest in PBEsol had some of its charge in a band, so that the one that was kept may be an excited state.", "The chemical potentials rest on energies at 0 K in r²SCAN, by our DFT code, of the elements, the host and any competing phases, each relaxed within its symmetry and searched for lower magnetic states in small cells. Those phases were picked from lists of known and predicted crystals by earlier calculations and learned potentials' estimates, so one may have been missed. Unmeasured cells that seem to be only the host with a little of the guest weren't counted.", "The formation energy depends only on the difference between the two chemical potentials, and other pairs may give the same."], "on HSE06": ["Our DFT code then relaxed the perfect cell and five of the defect's structures in HSE06, on the same lattice. The perfect cell's atoms moved by up to 0.01 Å, which gained 0.00 eV, and the defect's structures were given the same moves beforehand. The valence-band top and the gap of 1.66 eV are HSE06's by our DFT code for the crystal's own cell, whose atoms were relaxed likewise, but on a k-mesh and with its symmetry kept. That widened the gap by 0.01 eV.", "At each structure's end our DFT code searched for a lower electronic state, with the net spin free. The atoms were held in that search, so it can miss a state that is lower only once they have moved. For the states that count it found none more than 0.03 eV lower.", "With r²SCAN, VASP also relaxed the states that are stable or nearly so in a larger supercell, of 128 atoms whose images lie 16.2 Å apart, and corrected them likewise. That changed their energies by +0.02 eV at +1, 0.00 eV at 0 and +0.04 eV at −1. In that cell they and the perfect crystal were last relaxed with four k-points in place of one, which by itself changed their energies by up to 0.02 eV. HSE06 wasn't run in that cell, and its energies at those charges are given the same changes. Any other charge takes the change of the nearest one that was repeated.", "As the Fermi level rises through the gap, the defect's charge goes from +1 to 0, then −1. (+1/0) lies 0.30 eV above the valence-band top and 1.37 eV below the conduction-band bottom. (0/−1) lies 1.37 eV above the valence-band top and 0.29 eV below the conduction-band bottom.", "Counting from the valence-band top, the study from r²SCAN's energies, in HSE06's gap of 1.65 eV on r²SCAN's structure, has (+1/0) at 0.69 eV; (0/−1) at 1.47 eV.", "At a charge of +1, it has 4 As at 2.49 Å, where Al had 4 As at 2.49 Å. At a charge of 0, with one unpaired electron and 92% of the atoms' spin on one Ti, it has 4 As at 2.55 Å, where Al had 4 As at 2.49 Å. At a charge of −1, with two unpaired electrons and 83% of the atoms' spin on one Ti, it has 4 As at 2.59 Å, where Al had 4 As at 2.49 Å.", "In HSE06 some of the charge is in a band at a charge of −3, so that state is left out.", "The defect's own relaxation in HSE06 gained 0.02 eV at +1, 0.02 eV at 0 and 0.03 eV at −1.", "At a charge of +1 the defect can capture an electron from the conduction-band bottom, which frees 1.37 eV. The atoms then move, by 1.3 amu^½ Å in mass-weighted distance, and give 0.17 eV to phonons, so the emission peaks at 1.20 eV. Of that relaxation, 0.03 eV is the correction for the cell's size, mostly for the ions' polarisation beyond it. The motion and its forces are only those within the cell. By the forces that set off that motion, the phonons' mean energy is 36 meV, and so the Huang–Rhys factor is 4.8. That makes the band 0.18 eV wide at half its height in the cold, and 0.24 eV at 300 K. The two states' parabolas cross 2.1 eV up, which is the classical barrier to capture without light. Any error in HSE06's gap passes into these energies. Stiff modes rule the phonons' mean energy, so the Huang–Rhys factor is a lower bound. This isn't the light of a transition within Ti's own d or f shells, which wasn't calculated. This hybrid's light, as it's calculated here, wasn't checked against measurement.", "Where Ti has a partly filled d or f shell, its levels are less sure, since its starting structures and spins come from semilocal functionals, and a hybrid too can misplace such a shell."], "on DD-RSH-CAM": ["Our DFT code then relaxed the perfect cell and five of the defect's structures in DD-RSH-CAM, on the same lattice. The perfect cell's atoms moved by up to 0.01 Å, which gained 0.00 eV, and the defect's structures were given the same moves beforehand. The valence-band top and the gap of 1.78 eV are DD-RSH-CAM's by our DFT code for the crystal's own cell, whose atoms were relaxed likewise, but on a k-mesh and with its symmetry kept. That hardly changed the gap. DD-RSH-CAM's share of exact exchange falls from 100% at short range to 12% at long range, which is the inverse of the crystal's electronic permittivity, and is half way between at 0.4 Å.", "At each structure's end our DFT code searched for a lower electronic state, with the net spin free. The atoms were held in that search, so it can miss a state that is lower only once they have moved. For the states that count it found none more than 0.03 eV lower.", "With r²SCAN, VASP also relaxed the states that are stable or nearly so in a larger supercell, of 128 atoms whose images lie 16.2 Å apart, and corrected them likewise. That changed their energies by +0.02 eV at +1, 0.00 eV at 0 and +0.04 eV at −1. In that cell they and the perfect crystal were last relaxed with four k-points in place of one, which by itself changed their energies by up to 0.02 eV. DD-RSH-CAM wasn't run in that cell, and its energies at those charges are given the same changes. Any other charge takes the change of the nearest one that was repeated.", "As the Fermi level rises through the gap, the defect's charge goes from +1 to 0, then −1. (+1/0) lies 0.10 eV above the valence-band top and 1.69 eV below the conduction-band bottom. (0/−1) lies 1.31 eV above the valence-band top and 0.48 eV below the conduction-band bottom.", "Counting from the valence-band top, the study from r²SCAN's energies, in HSE06's gap of 1.7 eV, has (+1/0) at 0.69 eV; (0/−1) at 1.47 eV. That puts (+1/0) 0.96 eV and (0/−1) 0.19 eV below HSE06's conduction-band bottom.", "At a charge of +1, it has 4 As at 2.49 Å, where Al had 4 As at 2.48 Å. At a charge of 0, with one unpaired electron and 94% of the atoms' spin on one Ti, it has 4 As at 2.56 Å, where Al had 4 As at 2.48 Å. At a charge of −1, with two unpaired electrons and 86% of the atoms' spin on one Ti, it has 4 As at 2.61 Å, where Al had 4 As at 2.48 Å.", "In DD-RSH-CAM some of the charge is in a band at a charge of −3, so that state is left out.", "The defect's own relaxation in DD-RSH-CAM gained 0.02 eV at +1, 0.02 eV at 0 and 0.04 eV at −1.", "At a charge of −1 the defect can capture a hole from the valence-band top, which frees 1.31 eV. The atoms then move, by 1.3 amu^½ Å in mass-weighted distance, and give 0.15 eV to phonons, so the emission peaks at 1.15 eV. Of that relaxation, 0.03 eV is the correction for the cell's size, mostly for the ions' polarisation beyond it. The motion and its forces are only those within the cell. By the forces that set off that motion, the phonons' mean energy is 37 meV, and so the Huang–Rhys factor is 4.1. That makes the band 0.18 eV wide at half its height in the cold, and 0.22 eV at 300 K. The two states' parabolas cross 2.2 eV up, which is the classical barrier to capture without light. Any error in DD-RSH-CAM's gap passes into these energies. Stiff modes rule the phonons' mean energy, so the Huang–Rhys factor is a lower bound. This isn't the light of a transition within Ti's own d or f shells, which wasn't calculated. This hybrid's light, as it's calculated here, wasn't checked against measurement.", "Where Ti has a partly filled d or f shell, its levels are less sure, since its starting structures and spins come from semilocal functionals, and a hybrid too can misplace such a shell.", "The level (+1/0) lies so near the valence-band top that the charge +1 may not be stable."]}, "run_times": ["HSE06 single point, with a search for lower states, in our DFT code, 2 runs (64 atoms): 145 to 929 s each on 8 vCPUs (AMD EPYC, Intel Xeon).", "HSE06 relaxation, with a search for lower states, in our DFT code, 6 runs (64 atoms): 131 to 3,988 s each on 8 vCPUs (AMD EPYC, Intel Xeon).", "HSE06 band edges of the host in our DFT code, 2 runs (16 atoms): 30 to 36 s each on 16 vCPUs (Intel Xeon).", "HSE06 relaxation of the host's own cell in our DFT code (16 atoms): 30 s on 8 vCPUs (AMD EPYC).", "DD-RSH-CAM single point, with a search for lower states, in our DFT code, 2 runs (64 atoms): 316 to 1,582 s each on 8 vCPUs (Intel Xeon).", "DD-RSH-CAM relaxation, with a search for lower states, in our DFT code, 6 runs (64 atoms): 217 to 5,394 s each on 8 vCPUs (AMD EPYC, Intel Xeon).", "DD-RSH-CAM band edges of the host in our DFT code (16 atoms): 49 s on 16 vCPUs (Intel Xeon).", "DD-RSH-CAM relaxation of the host's own cell in our DFT code (16 atoms): 45 s on 8 vCPUs (AMD EPYC).", "HSE06 single point of a reference in our DFT code, 2 runs (1 to 2 atoms): 9 to 21 s each on 8 vCPUs (AMD EPYC).", "r²SCAN single point, with a search for lower states, in our DFT code, 4 runs (64 atoms): 60 to 125 s each on 8 vCPUs (AMD EPYC, Intel Xeon).", "r²SCAN single point of a reference in our DFT code, 2 runs (1 to 2 atoms): 2 to 8 s each on 8 vCPUs (AMD EPYC).", "G₀W₀ of the host in our DFT code (16 atoms): 87 s on 16 vCPUs (Intel Xeon).", "G₀W₀ of a doped supercell in our DFT code (64 atoms): 157 s on 16 vCPUs (Intel Xeon)."]}